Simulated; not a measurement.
{"formula": "Na2GaAs2", "space_group": "C2/m", "property": "optical response and colour of a metal", "method": {"name": "r²SCAN", "program": "dft", "known_error": "In our tests on 21 metals, its reflectance near 633 nm missed the measured one by 4 percentage points in the median, but by 19 to 28 in copper, TiN and AuAl₂, and in an earlier test by 38 in VN."}, "notes": ["The spectrum is that of independent particles, without local fields or spin–orbit coupling. The free electrons' damping isn't calculated, but taken as 0.1 eV. The transitions between bands are smeared by 0.1 eV, and their lifetimes, which would smooth peaks and dips, are left out.", "A reflectance is a flat surface's at normal incidence, and the colour is that of its mirror reflection in daylight. They and ε are means over polarisations. The film is free-standing and has that mean ε, and the sunlight is AM1.5G. The sphere is far smaller than the wavelength, and a value for a range is a mean over photon energy."], "caution": "Some of these results are doubtful; see the notes after them.", "structure": {"cell": {"a": 12.787, "b": 4.22, "c": 9.972, "beta": 120.21}, "sites": [["Na", "4i", 0.0248, 0, 0.1768], ["Na", "4i", 0.1527, 0, 0.586], ["Ga", "4i", 0.304, 0, 0.1442], ["As", "4i", 0.3279, 0, 0.9079], ["As", "4i", 0.488, 0, 0.6181]], "relaxed_in": "r²SCAN", "starting_structure": "a calculated one from the Alexandria database"}, "values": {"unscreened_plasma_energy_of_free_electrons_eV": null, "polarisation_of_plasmon_and_onset": "none, as they are those of the mean ε", "lowest_plasmon_eV": null, "interband_onset_eV": null, "reflectance_percent": {"450 nm": 36, "550 nm": 34, "633 nm": 31, "650 nm": 30}, "permittivity_at_633_nm": {"ε1": 11, "ε2": 4.2}, "interband_ε2": {"0.5 eV": 5.6, "0.75 eV": 1.5, "1 eV": 1.6, "1.25 eV": 2.1, "1.5 eV": 3.5, "2 eV": 4.3, "3 eV": 11, "5 eV": 9.0}, "colour_CIELAB": {"L*": 65, "a*": -2, "b*": -4, "C*": 4}, "sunlight_absorbed_by_an_opaque_piece_percent": 66, "daylight_through_a_10_nm_film_percent": 46, "width_of_hyperbolic_range_eV": 0.74, "absorption_of_a_small_sphere_in_water_um2_per_um3": {"400 to 700 nm": 8.1, "700 to 1350 nm": 5.2}, "mean_interband_ε2_from_800_to_2500_nm": 2.3}, "ground_state": {"method": "r²SCAN", "program": "dft", "energy_above_hull_meV_per_atom": 77, "magnetic_order": "none"}, "notes_on_the_results": {"notes": ["In this method it is a semimetal, whose few free carriers depend on how the Fermi level is smeared. Their plasma energy comes out about 1.4 eV (2.2 along b, 0.6 at 49° from c and 0.5 at 19° from a), which is too rough to count as a value, and the plasmon gets none either.", "Up to 8 eV, the mean ε₂ of the transitions between bands has a local peak of 12 at 3.2 eV. It is already over 1 at 0.3 eV, the lowest energy that is looked at, so no onset is given.", "At 633 nm, by axis, ε is 7.6 + 4.5i along b, 9.8 + 4.5i at 5° from a and 16 + 3.5i nearly perpendicular to the ab plane. Depending on the polarisation, the reflectance runs from 26 to 37%, a contrast of 10 points by the unrounded values.", "Between 0.5 and 5 eV, a small sphere of it in water absorbs with its most prominent peak at 0.98 eV, where its cross-section for each volume is 19 μm² per μm³ and ε is −3.3 + 1.9i for the polarisation that absorbs most. By 5 eV that cross-section has risen further, to 50. The sphere's plasmon needs ε₁ near −3.5 and a small ε₂.", "From 0.3 eV, the lowest energy that is looked at, to 1.04 eV the crystal is hyperbolic: ε₁ is negative for one polarisation and positive for another, and in both larger in size than ε₂. The loss matters least at 0.64 eV, where ε is −22 + 4.4i along b and 9.5 + 1.6i nearly perpendicular to the ab plane. Its upper end is set by the negative ε₁, and just beyond it ε is −1.5 + 1.6i along b.", "The remaining notes are on the crystal's structure and ground state.", "The ground state's bands, in r²SCAN, touch or overlap only slightly, and that functional can close a real gap."]}, "run_times": {"this_property": ["r²SCAN single point with independent-particle optics (10 atoms, 288 k-points, 128 bands, k·p interpolation between the k-points): 53 s on 16 vCPUs (Intel Xeon)."]}}